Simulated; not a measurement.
{"formula": "AgTe5", "space_group": "Cm", "property": "relaxed structure and formation energy", "method": {"name": "r²SCAN+rVV10", "program": "dft"}, "notes": ["The values with spin–orbit coupling rest on a further run, with no atom moved. All the others leave it out.", "The hull is built from a list of measured and predicted phases of these elements, in the same method. Most of those were relaxed by a learned potential and then loosely by DFT, which in a few left the potential's cell as it was.", "In our tests the cohesive energies of 22 transition metals missed by 0.4 eV per atom on average, and a compound carries its elements' errors in proportion.", "The states at the Fermi level are averaged over about 0.1 eV.", "A label such as Te1 counts that element's sites, in the structure's order.", "The formation energy is relative to fcc Ag and trigonal Te."], "values": {"formation_energy_eV_per_atom": 0.093, "energy_above_hull_meV_per_atom": 114, "cohesive_energy_eV_per_atom": 2.52, "band_gap_eV": 0.0, "states_at_fermi_level_per_eV_per_atom": 0.38, "unenhanced_sommerfeld_coefficient_mJ_per_K2_per_mol_of_atoms": 0.9, "density_g_per_cm3": 6.04, "volume_Å3_per_atom": 34.2, "magnetic_order": "none", "formation_energy_with_spin_orbit_eV_per_atom": 0.093, "band_gap_with_spin_orbit_eV": 0.0, "states_at_fermi_level_with_spin_orbit_per_eV_per_atom": 0.37, "dimensions_of_bonding": 3, "is_polar": true, "nearest_neighbours_Å": {"Ag–Te": 2.69, "Te–Te": 2.74}, "neighbours": {"Ag": "5 Te (1 at 2.69, 2 at 2.78 and 2 at 3.70 Å) [4 more Te at 3.96 to 4.03 Å]", "Te1": "1 Ag at 2.69 Å and 2 Te at 2.96 Å", "Te2": "1 Te at 2.74 Å and 2 Ag at 2.78 Å", "Te3": "5 Te (2 at 2.96, 2 at 3.04 and 1 at 3.31 Å)", "Te4": "3 Te (1 at 2.74, 1 at 2.82 and 1 at 3.31 Å, the nearest two 93° apart)", "Te5": "3 Te (1 at 2.82 and 2 at 3.04 Å) and 2 Ag at 3.70 Å"}, "shortest_distances_of_other_pairs_Å": {"Ag–Ag": 3.99}, "lowest_mixture_of_other_formulas": [{"formula": "Te", "share_of_atoms": 0.75}, {"formula": "Ag2Te", "space_group": "P2_1/c", "share_of_atoms": 0.25, "formation_energy_eV_per_atom": -0.081, "structure_is_from": "the Materials Project"}], "energy_above_that_mixture_meV_per_atom": 114}, "structure": {"cell": {"a": 13.223, "b": 3.986, "c": 9.232, "beta": 122.49}, "sites": [["Ag", "2a", 0, 0, 0], ["Te", "2a", 0.1082, 0, 0.823], ["Te", "2a", 0.4109, 0, 0.111], ["Te", "2a", 0.435, 0, 0.5789], ["Te", "2a", 0.6157, 0, 0.4329], ["Te", "2a", 0.7676, 0, 0.3054]], "relaxed_in": "r²SCAN+rVV10", "before_relaxation": {"source": "a calculated one from the Alexandria database", "space_group": "Cm", "cell": {"a": 13.43, "b": 4.03, "c": 9.606, "beta": 122.66}, "sites": [["Ag", "2a", 0, 0, 0], ["Te", "2a", 0.1103, 0, 0.8318], ["Te", "2a", 0.4153, 0, 0.114], ["Te", "2a", 0.4483, 0, 0.5831], ["Te", "2a", 0.6219, 0, 0.424], ["Te", "2a", 0.7818, 0, 0.3169]]}}, "notes_on_the_results": {"notes": ["DFT reaches this structure both by itself and after a learned potential has taken the relaxation's first steps. No distortion of lower symmetry was looked for, except any that an order of spins or orbitals brings, so the crystal may be unstable against one.", "Through its 5 Te, Ag shares edges with 2 Ag.", "Another structure of this formula, one from Alexandria in space group Cmcm, lies 90 meV per atom below the crystal. That structure has a formation energy of 0.004 eV per atom and 29.3 Å³ per atom, and is listed with 12 atoms in its primitive cell. On its own mesh of k-points, that structure's gap is zero in r²SCAN+rVV10.", "No lower state came from starting with parallel spins."], "on_the_method": {"known_error": "On compounds with a large volume per atom in our tests, it missed measured formation enthalpies by 0.06 eV per atom and volumes by 1.7% on average. Its competing phases and elements may have used any of our builds. Put on one zero, their energies agreed within 0.13 meV per atom in nine of ten, but about one magnetic run in fifty ended in another state."}}, "run_times": {"relaxation_and_ground_state": ["The learned potential PET-MAD, first guess at the structure, which DFT may not use (6 atoms): 12 s on 4 vCPUs (AMD EPYC).", "r²SCAN+rVV10 single point, 3 runs (6 atoms): from 16 s (180 k-points, light settings) to 20 s (48 k-points, spin-polarised) on 4 vCPUs (Intel Xeon), summing to 54 s.", "r²SCAN+rVV10 single point, 2 runs (6 atoms, 180 k-points, spin-polarised, light settings): 9 to 11 s each on 16 vCPUs (Intel Xeon).", "r²SCAN+rVV10 relaxation, 4 runs (6 atoms): from 9 s (81 k-points, 6 steps) to 60 s (450 k-points, 7 steps) on 16 vCPUs (Intel Xeon), summing to 1.8 min.", "r²SCAN+rVV10 single point with band energies (6 atoms, 240 k-points, bands at 315 k-points): 28 s on 16 vCPUs (Intel Xeon).", "r²SCAN+rVV10 single point with density of states (6 atoms, 108 k-points, 864-point k-mesh for the density of states): 15 s on 16 vCPUs (Intel Xeon).", "r²SCAN+rVV10+SOC single point with density of states (6 atoms, 108 k-points, 864-point k-mesh for the density of states): 63 s on 16 vCPUs (Intel Xeon).", "Together these used 67 vCPU-minutes."]}}